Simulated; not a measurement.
{"formula": "C7H11Cl3O", "space_group": "P-1", "property": "band gap", "method": {"name": "HSE06, without phonons or spin–orbit coupling, but for the values that name the coupling", "program": "dft", "known_error": "In our tests on crystals of molecules or rare-gas atoms, HSE06's gap was 2 to 4.6 eV narrower than our G₀W₀'s and 3.8 narrower than one measured band gap, though 0.3 above one edge of absorption."}, "notes": ["HSE06's band edges were sought on its k-mesh, at points where the ground state's bands lie at or near their edges, and where its own levels pointed to a narrower gap. So a place that symmetry doesn't fix is usually taken from those bands, and is only rough.", "Coordinates of k are in the reciprocal axes of the conventional cell."], "values": {"band_gap_eV": 4.99, "gap_type": "indirect, but nearly direct", "valence_top_at": "zone-boundary point k = (−0.5, 0.5, 0.5)", "conduction_bottom_at": "near k = (0.38, −0.38, 0.12)", "least_direct_gap_eV": 5.02, "least_direct_gap_at": "near k = (−0.42, 0.25, 0.58)", "band_gap_with_spin_orbit_eV": 4.99}, "structure": {"cell": {"a": 5.904, "b": 8.785, "c": 9.393, "alpha": 98, "beta": 100.53, "gamma": 99.05}, "sites": [["C", "2i", -0.0018, 0.3777, 0.3073], ["C", "2i", 0.0265, 0.6485, 0.8591], ["C", "2i", 0.0393, 0.1949, 0.0857], ["C", "2i", 0.2477, 0.3746, 0.3838], ["C", "2i", 0.2766, 0.1785, 0.1659], ["C", "2i", 0.3248, 0.2217, 0.3305], ["C", "2i", 0.4576, 0.1812, 0.7846], ["H", "2i", 0.0481, 0.5101, 0.6548], ["H", "2i", 0.0341, 0.1769, 0.9679], ["H", "2i", 0.0895, 0.8995, 0.8932], ["H", "2i", 0.0874, 0.4472, 0.1104], ["H", "2i", 0.1254, 0.7136, 0.6635], ["H", "2i", 0.2065, 0.6484, 0.9141], ["H", "2i", 0.2227, 0.1256, 0.3682], ["H", "2i", 0.2646, 0.3894, 0.503], ["H", "2i", 0.3669, 0.4732, 0.3621], ["H", "2i", 0.4874, 0.1246, 0.8806], ["H", "2i", 0.5092, 0.2231, 0.3753], ["O", "2i", 0.42, 0.129, 0.1019], ["Cl", "2i", 0.2215, 0.0584, 0.6534], ["Cl", "2i", 0.2853, 0.7941, 0.2879], ["Cl", "2i", 0.3825, 0.3645, 0.8399]], "relaxed_in": "r²SCAN+rVV10", "starting_structure": "a measured one from the Crystallography Open Database"}, "ground_state": {"method": "r²SCAN+rVV10", "program": "dft", "energy_above_hull_meV_per_atom": 155, "band_gap_eV": 3.6, "magnetic_order": "none"}, "notes_on_the_results": {"notes": ["Spin–orbit coupling doesn't change the gap in r²SCAN on this structure, and so is taken not to change HSE06's.", "The remaining notes are on the crystal's structure and ground state.", "Its volume ends 8% smaller than in the measured structure from which it began. The calculation leaves out thermal and zero-point expansion."]}, "run_times": {"this_property": ["HSE06 single point with band energies (44 atoms, 12 k-points, bands at 6 k-points): 21 s on 16 vCPUs (AMD EPYC).", "r²SCAN single point, 2 runs (44 atoms): 4 s (24 k-points) and 16 s (96 k-points) on 16 vCPUs.", "r²SCAN single point with band energies, 2 runs (44 atoms, 24 k-points): 12 s (bands at 37 k-points) and 19 s (bands at 68 k-points) on 16 vCPUs (Intel Xeon).", "r²SCAN+SOC single point with band energies (44 atoms, 24 k-points, with a search for the band edges over many further k-points): 47 s on 16 vCPUs (Intel Xeon).", "Together these used 32 vCPU-minutes.", "Of these, the runs added for a study of the band edges with spin–orbit coupling (methods run: r²SCAN, r²SCAN+SOC) used 26 vCPU-minutes.", "A calculation may also rest on runs that weren't added for it."]}}